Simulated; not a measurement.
{"formula": "La2Pd3PtGe4", "space_group": "P-4m2", "property": "Bader charges", "method": {"name": "r²SCAN, with Bader's analysis of the density", "program": "our DFT code", "known_error": "In our tests on over 100 crystals, our DFT code's and VASP's mean charges of an element differed by 0.01 e in the median, and by about 0.3 e at most, in perchlorates, where our DFT code's match a calculation with all the electrons."}, "notes": ["Sites are numbered by element in the order of the structure's list, and are given only where an element's atoms differ by 0.05 e or more.", "A Bader charge is not an oxidation state: in a salt it's usually smaller, and in an alloy it also counts how the atoms share the space.", "Our own script averages the atoms' charges, and gives any maximum of the density on a bond between two like atoms of a non-metal or metalloid to those atoms.", "Electrons between the atoms, as in an electride, count as an atom's unless the density has a maximum there.", "The values leave out spin–orbit coupling."], "structure": {"cell": {"a": 4.4, "c": 10.056}, "sites": [["La", "2g", 0, 0.5, 0.2539], ["Pd", "1a", 0, 0, 0], ["Pd", "2g", 0, 0.5, 0.6246], ["Pt", "1b", 0.5, 0.5, 0], ["Ge", "1c", 0.5, 0.5, 0.5], ["Ge", "1d", 0, 0, 0.5], ["Ge", "2g", 0, 0.5, 0.8728]], "relaxed_in": "r²SCAN", "starting_structure": "a calculated one from the Alexandria database"}, "values": {"mean_charges_e": {"La": 1.62, "Pd": -0.75, "Pt": -1.01, "Ge": 0.0}, "charges_of_unlike_sites_e": {"Pd1": -0.54, "Pd2": -0.85, "Ge1": -0.05, "Ge2": -0.05, "Ge3": 0.05}, "mean_basin_volumes_Å3": {"La": 21.5, "Pd": 20.0, "Pt": 22.7, "Ge": 17.3}}, "ground_state": {"method": "r²SCAN", "program": "our DFT code", "energy_above_hull_meV_per_atom": 27, "magnetic_order": "none"}, "run_times": {"this_property": ["Our DFT code, r²SCAN single point with Bader charges (10 atoms, 486 k-points): 61 s on 4 vCPUs (AMD EPYC)."]}}